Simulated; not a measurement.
{"formula": "BaAcO2Br", "space_group": "I4mm", "property": "refractive index and optical absorption", "method": {"name": "r²SCAN+rVV10 by independent particles, moved to HSE06's gap, without excitons, local fields, phonons or spin–orbit coupling", "program": "dft", "known_error": "In our tests on 54 crystals with direct gaps over 1.2 eV, it missed the refractive index measured below the gap by 3% on average, while Abbe numbers were about a quarter too high, and absorption near the edge was often only half the measured."}, "notes": ["The remaining notes are on the crystal's structure and ground state.", "The gap in r²SCAN+rVV10 is typically 20 to 30% too narrow, by our tests."], "caution": "Some of these results are doubtful; see the notes after them.", "values": {"refractive_index_at_long_wavelengths": 1.93, "electronic_permittivity": 3.72, "refractive_index_at_589_nm": 1.97, "refractive_index_at_589_nm_by_polarisation": {"across c": 1.99, "along c": 1.94}, "birefringence_at_long_wavelengths": 0.045, "birefringence_at_589_nm": 0.051, "abbe_number": 33, "onset_of_direct_absorption_at_1_per_μm_eV": 4.48, "onset_above_band_gap_eV": 0.25, "onset_of_direct_absorption_at_10_per_μm_eV": 5.44, "direct_absorption_at_589_nm_per_μm": 0, "efficiency_of_an_ideal_solar_cell_0.5_μm_thick_by_direct_absorption_percent": 0.0}, "structure": {"cell": {"a": 4.261, "c": 13.604}, "sites": [["Ba", "2a", 0, 0, 0], ["Ac", "2a", 0, 0, 0.3175], ["O", "4b", 0, 0.5, 0.3971], ["Br", "2a", 0, 0, 0.659]], "relaxed_in": "r²SCAN+rVV10", "starting_structure": "a calculated one from the Alexandria database"}, "ground_state": {"method": "r²SCAN+rVV10", "program": "dft", "energy_above_hull_meV_per_atom": 35, "magnetic_order": "none"}, "notes_on_the_results": {"notes": ["Every transition is moved up by 0.74 eV, which makes the least direct gap 4.46 eV, as in HSE06. The band gap in HSE06 is 4.23 eV, and without phonons nothing is absorbed between the two.", "The transition across r²SCAN+rVV10's least direct gap, at Γ, is allowed: its Kane energy 2|p|²/m is 3.26 eV, as a mean over polarisations (4.9 across c and 0.00 along c). That is summed over the 2 transitions within about 0.03 eV of the lowest.", "Some polarisation reaches 1 per μm at 4.47 eV, and at 4.90 eV all of them do, a spread of 0.44 eV. By axis, it is first reached at 4.47 eV across c and 4.90 eV along c.", "Up to 11 eV, the mean ε₂, smoothed by 0.1 eV, has peaks of 7.2 at 8.2 eV and 5.7 at 9.8 eV.", "Spin–orbit coupling, which is left out, narrows the least direct gap by 0.11 eV, and may move the onsets by as much.", "The onsets share the error of HSE06's gap. In our tests on crystals other than halides to which it gave 4 to 6 eV, HSE06 missed 14 measured band gaps by 0.4 eV on average, nearly always too narrow, and 28 edges of absorption by as much, either way."]}, "run_times": {"this_property": ["HSE06 single point with band energies (5 atoms, 75 k-points, bands at 4 k-points): 15 s on 16 vCPUs (Intel Xeon).", "r²SCAN+rVV10 single point with independent-particle optics, 2 runs (5 atoms, 147 k-points): 26 s (1 k-point for the optics, 30 empty bands) and 1.7 min (41 empty bands, k·p interpolation between the k-points) on 4 vCPUs (Intel Xeon).", "Together these used 13 vCPU-minutes."]}}